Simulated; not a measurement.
{"formula": "Hf5Fe4Ni", "space_group": "P4/mmm", "property": "orbital make-up of the electronic states", "method": {"name": "r²SCAN, with Löwdin's projections of the states", "program": "our DFT code", "known_error": "In our tests on 61 crystals, our DFT code and VASP agreed within 0.05 eV on a centre and 1 point on a share nine times in ten, but another choice of orbitals often changes a share by 10 to 60% of itself, and typically moves a centre by 0.1 eV, or by 0.3 for an early metal's d and 0.7 for a metal's p."}, "notes": ["Our DFT code projects the states on free atoms' orbitals, made orthogonal by Löwdin's method, and our own script averages over energy, so counts and shares are approximate.", "A shell's centre is the mean energy of the middle 80% of its filled states, over all its element's atoms, and its marks are the means around their 10% and 90% points. Its count includes its share of the bonds, so a formally empty shell has one too.", "Energies are from the Fermi level, and states are counted down to −12 eV, or −17 for Hf 5d. A shell may have gaps between its marks, so its centre is a mean and needn't be a level. Weight in a distant band can pull a mark far out, and the centre too.", "Densities of states are of both spins, and are converged to about 5%, except beside narrow peaks and in dips. Those at the Fermi level are averaged over about 0.1 eV, so beside a steep edge they take in its tail.", "The rest of the states lies in shells that aren't named, such as most elements' outer s, or in no orbital, as between the atoms. Most metals' empty p shells aren't projected on, so their neighbours' counts and shares take in part of that weight.", "These states are calculated without spin–orbit coupling, which would split Hf 5d.", "The remaining notes are on the crystal's structure and ground state.", "r²SCAN puts the magnetic metals Cr, Fe and Co too low in energy beside many of their compounds, so one that has been made can seem unstable, most of all where that element is among its competing phases.", "r²SCAN can give a metal moments that are too large, or that the real one lacks, and can choose the wrong order."], "caution": "The crystal's structure or ground state is in some doubt; see the notes after the results.", "structure": {"cell": {"a": 3.146, "c": 15.725}, "sites": [["Hf", "1a", 0, 0, 0], ["Hf", "2g", 0, 0, 0.199], ["Hf", "2g", 0, 0, 0.3981], ["Fe", "2h", 0.5, 0.5, 0.1004], ["Fe", "2h", 0.5, 0.5, 0.3023], ["Ni", "1d", 0.5, 0.5, 0.5]], "relaxed_in": "r²SCAN", "starting_structure": "a calculated one from the Alexandria database"}, "values": {"filled_shells": {"Hf 5d": {"electrons_per_atom": 3.1, "centre_eV": -2.47, "lower_mark_eV": -4.3, "upper_mark_eV": -0.9}, "Fe 3d": {"electrons_per_atom": 6.9, "centre_eV": -1.66, "lower_mark_eV": -3.1, "upper_mark_eV": -0.7}, "Ni 3d": {"electrons_per_atom": 8.8, "centre_eV": -2.51, "lower_mark_eV": -3.6, "upper_mark_eV": -1.3}}, "states_at_the_fermi_level_per_eV_per_atom": 0.43, "mean_states_per_eV_per_atom_in_ranges_from_the_fermi_level": {"−1.5 to 0 eV": 1.32, "−0.3 to 0 eV": 0.42, "0 to 0.3 eV": 0.5, "0 to 1.5 eV": 0.7}, "shares_at_the_fermi_level_percent": {"Hf 5d": 41, "Fe 3d": 29, "Ni 3d": 10, "the rest": 20}, "states_at_the_fermi_level_per_eV_per_atom_of_its_element": {"Hf 5d": 0.35, "Fe 3d": 0.31, "Ni 3d": 0.43}}, "ground_state": {"method": "r²SCAN", "program": "our DFT code", "energy_above_hull_meV_per_atom": 65, "magnetic_order": "antiferromagnetic"}, "notes_on_the_results": {"notes": ["Within 1.5 eV of the Fermi level the density of states, per eV and atom and averaged over about 0.1 eV, is highest (2.33) at −1.40 eV. It stays above half of that from −2.78 to −0.63 eV, which reaches beyond those 1.5 eV. Within 1.5 eV of the Fermi level it is lowest (0.41) at −0.20 eV.", "The remaining notes are on the crystal's structure and ground state.", "In its magnetic order, a distortion strains the crystal by up to 0.8%, which is averaged out in the structure that is given."]}, "run_times": {"this_property": ["Our DFT code, r²SCAN single point with density of states (20 atoms, 198 k-points, 1,155-point k-mesh for the density of states, spin-polarised): 2.6 min on 16 vCPUs (AMD EPYC)."]}}